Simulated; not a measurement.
{"formula": "YFe", "space_group": "P6_3/mmc", "property": "optical response and colour of a metal", "method": {"name": "r²SCAN+rVV10", "program": "dft", "known_error": "In our tests on 21 metals, its reflectance near 633 nm missed the measured one by 4 percentage points in the median, but by 19 to 28 in copper, TiN and AuAl₂, and in an earlier test by 38 in VN."}, "notes": ["The spectrum is that of independent particles, without local fields or spin–orbit coupling. The free electrons' damping isn't calculated, but taken as 0.1 eV. The transitions between bands are smeared by 0.1 eV, and their lifetimes, which would smooth peaks and dips, are left out.", "A reflectance is a flat surface's at normal incidence, and the colour is that of its mirror reflection in daylight. They and ε are means over polarisations. The film is free-standing and has that mean ε, and the sunlight is AM1.5G. The sphere is far smaller than the wavelength, and a value for a range is a mean over photon energy. The dip is the lowest clear local minimum from 390 to 750 nm, and its place is only rough.", "These are the figures of the magnetic order that is given, and can change much with that order. The plasma energy and colour can be far off if the moments are false. Local fields would change ε most for light polarised perpendicular to its layers.", "The lowest plasmon is taken as the first energy at which ε₁ rises through zero with an ε₂ under 2, or under 5 if that zero is sharp. The strongest peak of energy loss can lie far higher. Over 8 eV ε₁ often grazes zero, so the plasmon can be many eV wide, and another zero could have counted. Its energy hasn't been tested against measurement.", "The remaining notes are on the crystal's structure and ground state.", "r²SCAN puts the magnetic metals Cr, Fe and Co too low in energy beside many of their compounds, so one that has been made can seem unstable, most of all where that element is among its competing phases.", "r²SCAN+rVV10 can give a metal moments that are too large, or that the real one lacks, and can choose the wrong order."], "caution": "The crystal's structure or ground state is in some doubt; see the notes after the results.", "values": {"unscreened_plasma_energy_of_free_electrons_eV": 2.06, "least_unscreened_plasma_energy_over_polarisations_eV": 1.12, "polarisation_of_plasmon_and_onset": "across c", "lowest_plasmon_eV": 12.42, "interband_onset_eV": null, "reflectance_percent": {"450 nm": 48, "550 nm": 47, "633 nm": 50, "650 nm": 51}, "permittivity_at_633_nm": {"ε1": 2.4, "ε2": 17}, "dip_in_reflectance": {"wavelength_nm": 460, "reflectance_percent": 47}, "interband_ε2": {"0.5 eV": 42, "0.75 eV": 29, "1 eV": 34, "1.25 eV": 27, "1.5 eV": 18, "2 eV": 17, "3 eV": 13, "5 eV": 6.1}, "colour_CIELAB": {"L*": 75, "a*": 0, "b*": 0, "C*": 0}, "sunlight_absorbed_by_an_opaque_piece_percent": 47, "daylight_through_a_10_nm_film_percent": 26, "width_of_hyperbolic_range_eV": 0.0, "absorption_of_a_small_sphere_in_water_um2_per_um3": {"400 to 700 nm": 16, "700 to 1350 nm": 5.9}, "mean_interband_ε2_from_800_to_2500_nm": 30}, "structure": {"cell": {"a": 3.85, "c": 14.294}, "sites": [["Y", "4f", "1/3", "2/3", 0.6142], ["Fe", "2b", 0, 0, 0.25], ["Fe", "2c", "1/3", "2/3", 0.25]], "relaxed_in": "r²SCAN+rVV10", "starting_structure": "a calculated one from the Alexandria database"}, "ground_state": {"method": "r²SCAN+rVV10", "program": "dft", "energy_above_hull_meV_per_atom": 161, "magnetic_order": "antiferromagnetic"}, "notes_on_the_results": {"notes": ["The free electrons' plasma energy is 2.06 eV (2.4 across c and 1.1 along c). The plasmon is given for light polarised across c, where the crystal conducts best. That polarisation's ε₁ first rises through zero at 0.72 eV, but with an ε₂ of 30 that is too damped to count as a plasmon. The lowest zero that is sharp, or has little loss, is the plasmon at 12.42 eV.", "For light polarised across c, the ε₂ of the transitions between bands is already over 1 at 0.3 eV, the lowest energy that is looked at, so no onset is given. A clear window, in which it stays under 1 just above the plasmon, is looked for only where the plasmon lies under 5 eV.", "At 633 nm, by axis, ε is 4.6 + 19i across c and −2.1 + 12i along c.", "Between 0.5 and 5 eV, a small sphere of it in water absorbs with its most prominent peak at 4.34 eV, where its cross-section for each volume is 84 μm² per μm³ and ε is −3.0 + 5.0i for the polarisation that absorbs most. The sphere's plasmon needs ε₁ near −3.5 and a small ε₂.", "From 2.46 eV to 3.72 eV, ε₁ is negative for one polarisation and positive for another, and that is the widest of several such stretches. But to count as hyperbolic it has to be larger in size than ε₂ in both, and no such range is 0.05 eV wide. Within that stretch it comes nearest at 2.99 eV, where ε is −4.3 + 14i across c and 2.7 + 9.0i along c.", "The remaining notes are on the crystal's structure and ground state.", "Another structure of this formula, one built by analogy in space group Pnma, lies 26 meV per atom below the crystal."]}, "run_times": {"this_property": ["r²SCAN+rVV10 single point with independent-particle optics (8 atoms, 676 k-points, 147 bands, k·p interpolation between the k-points, spin-polarised): 93 s on 16 vCPUs (AMD EPYC)."]}}